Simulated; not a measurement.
{"film": "amorphous In–Zn oxide (In:Zn = 1:3)", "defect": "an oxygen vacancy", "series": "Oxygen vacancies in amorphous In–Zn oxide (In:Zn = 1:3), from site to site", "method": "Plane-wave PAW DFT in our DFT code, at the one k-point (¼, ¼, ¼) and at the film's own fixed lattice. r²SCAN found the structures, with the middle of a smooth cutoff at 330 eV in the searches and then at 540 eV. HSE06, DD-PBE0 and HISS are single points at those structures, at 510 eV. DD-PBE0 has 1/ε∞ = 0.252 of exact exchange, by the film's calculated ε∞, and HISS is a double range-separated hybrid. An even number of electrons was relaxed without spin, and then tested for a lower magnetic state in r²SCAN, but in the hybrids only at saddles with a narrow gap. \"HSE06, relaxed\" is no single point, but has each structure converged again in HSE06. At each charge DFT relaxed starting structures about the site, and for a full shell that stayed there a learned potential proposed more. The lowest form at the site was taken, which needn't be the lowest in the cell. Where hops were searched, it then settled, step by step, into any lower minimum that it reaches with its electrons kept, either over less than 0.2 eV or, if that minimum is no hop away, by a way no higher than its lowest hop. Values are for the settled form unless they say otherwise. A vacancy lies at that O site of the perfect film which is left over when all O are matched to those by the least movement, so it can move while trapped electrons stay on some of the same metals. An ionised one often settles at another site, and its main level then includes that move. Annealing, which wasn't done, would let an ionised one find lower sites and the glass close up further about it, and so raise its levels. A formation energy has the Fermi level at the conduction edge, counts O from ½O₂ and H from ½H₂ at rest, and has Kumagai and Oba's correction for a charge's images. A level (q/q′) is the Fermi level at which those charges tie. Levels are counted from the same method's conduction edge in the perfect cell, with its atoms at rest, so a negative one is in the gap and a positive one in the band. That edge is at Γ, from a 2×2×2 mesh. Electrons that spread over more than a quarter of the atoms are the band's, and give no value. Atoms' shares and charges, lengths and harmonic wavenumbers are r²SCAN's. A free energy adds the ideal gas and three modes for each atom that comes or goes, and no other change in the film's vibrations or edges. To see whether the glass itself had relaxed, each full shell's form was undone, with any missing O put back in the best of up to 25 holes. A form one hop away wasn't, and may include such a gain. It's the end of one of the lowest few hops, and others may end lower. In, Ga and Zn count as bonded to O within 2.65, 2.35 and 2.5 Å, and to H within 2.45, 2.2 and 2.25. A bond to O is broken or made if it passes that by 0.15 Å on both sides. Coordinates are in Å from the O, the vacant site, the H or the middle of two H.", "film's_making": "The film is modelled by 7 cubic, periodic and stoichiometric cells of 153 atoms, with no surface and no hydrogen of their own. A learned potential cooled each from a melt, at 30 K/ps from 1,900 to 700 K, at no pressure. Most compositions were cooled more slowly, but those like this one then tend to crystallise. 3 more of this film's cells were dropped for beginning to crystallise. r²SCAN relaxed the cells to zero pressure, though a cube keeps a shear stress of about 1 GPa, and aged them: it put a vacancy (neutral, and +2) or a proton at each O, or a hydride beside each metal atom, relaxed, undid that and relaxed again, and kept any form that was over 0.04 eV lower with no O–O or metal–metal bond. A wider search can still find lower ones. A sputtered or ALD film isn't made so, and its structure may differ.", "known_errors": "At 34 sites r²SCAN's search was repeated with twice the effort and another seed. Of their 60 forms, 49 kept their energy within 0.05 eV. Seven came out lower, by up to 0.4 eV (about 30% of r²SCAN's gap), and four higher, by up to 0.75. Forms in five compositions were relaxed again in cells eight times as large, in r²SCAN at the lower cutoff and with no new search. Some bare vacancies then gave their electrons to the band, and fell by 0.4 to 1.5 eV (30% of r²SCAN's gap or more), so the small cell can hold forms that a film wouldn't. They were all three neutral ones whose filled level lay within 0.3 eV of the conduction edge, three of 13 from there to 0.7, and seven of nine at +1 within 0.6, but none of 13 deeper forms. With electrons kept at the defect, 39 levels moved by 0.05 eV (root mean square; 4% of that gap), and 81 formation energies by 0.06, but 20 others, in which more than five atoms move over 0.5 Å, by 0.18 (15%). At the same structures, 16 r²SCAN levels differed in VASP by 0.04 eV, and 40 formation energies by 0.07 (root mean squares; 3 and 5% of the gap). From each method's conduction edge, 29 levels lay on average 0.57 eV higher in r²SCAN than in the RPA with G₀W₀'s edge, and 0.40 higher in HSE06 (19 and 14% of G₀W₀'s gap). DD-PBE0's and HISS's differed from the RPA's by 2 and 5% of it (root mean squares), though their gaps are 17% wider. Where the ionised vacancy barely stays at its site, how far it settles depends on the search. ", "lab_check": "We found no measured thermodynamic level or formation energy of this defect in an amorphous film, so those and their trends with composition are unchecked. In crystalline ZnO, each method makes the vacancy deep, with no stable +1 charge, as is observed. Its filled level's depth there was 32% (1.0 eV) less than its absorption peak's energy in HSE06, which misses our bar of 0.8 eV, and 9 to 11% less in DD-PBE0 and HISS. With no bar set, 53 neutral vacancies' filled levels in amorphous InGaZnO₄ were compared with the mean optical depths of states in two sorts of transistor, which were put down to vacancies only by comparison with DFT. On average HSE06's were 17 and 31% too shallow, DD-PBE0's 36 and 13% too deep, and HISS's within 15%. HSE06's gap of amorphous InGaZnO₄ is 21% under measured ones, and DD-PBE0's and HISS's are 8 to 9% over.", "cell": {"atoms": "In18 Zn54 O81", "side_Å": 12.39, "film's_density_g/cm³": 6.03}, "site": "cell 3, site 134 (InZn3), an O that was chosen at random, apart from its cell's others, but its defect then led to a lower form of the cell, in which it needn't be a typical one", "that_O_in_the_perfect_film": {"its_metals_(and_how_many_O_each_has)": "Zn at 1.92 Å (4 O), Zn at 2.02 Å (4 O), Zn at 2.05 Å (4 O), In at 2.07 Å (5 O)", "Bader_charge_e": -1.27, "electron's_potential_energy_over_the_mean_at_O_eV": 0.04, "atoms_within_3.5_Å_xyz": "O 0.00 0.00 0.00; Zn 0.53 1.45 -1.14; Zn 1.82 -0.50 0.71; Zn 0.23 -1.41 -1.47; In -1.29 0.17 1.61; O 1.24 0.01 -2.37; O -0.91 -2.11 1.53; O 1.67 -2.18 -0.42; O 1.48 2.43 0.36; O -2.60 1.32 0.32; O -0.19 1.57 2.80; Zn 1.67 1.73 2.15; O 1.87 -0.26 2.64; Zn 0.70 -3.10 1.08; O -1.07 -2.75 -1.65; O 3.40 0.26 -0.30; Zn -2.18 -2.71 0.07"}, "cell's_gap_eV": {"r²SCAN": 1.11, "HSE06": 2.24, "DD-PBE0": 2.94, "HISS": 3.13, "HSE06, relaxed": 2.27}, "calculated_static_permittivity_in_the_correction": 13.3, "charges": [{"charge": "+2", "starting_structures": "27, of which 2 went to another place or bonding", "film's_change": {"furthest_move": "O by 1.31 Å", "move_over_0.5_Å": "3 O and 3 Zn", "bonds_broken": "2 In–O and 3 Zn–O", "bonds_made": "1 In–O and 4 Zn–O"}, "atoms_within_3.5_Å_xyz": "Zn 0.29 1.26 -1.16; O -1.38 1.05 -0.11; In -0.95 0.17 1.73; O 1.07 -0.20 -2.23; O 1.18 -0.14 2.28; Zn 2.27 -0.86 0.94; O 1.34 2.26 0.24; O -0.88 -2.04 1.45; O 1.79 -2.32 -0.45; Zn 0.72 -2.21 -2.08; Zn 1.55 1.84 2.10; Zn -2.12 -2.59 -0.04; Zn 0.74 -3.08 1.10; O 3.41 0.18 -0.28; O -1.06 -2.81 -1.71; O -0.23 1.81 2.95", "formation_energy_eV": {"r²SCAN": 2.62, "HSE06": 2.86, "DD-PBE0": 3.5, "HISS": 3.98, "HSE06, relaxed": 2.88}, "of_which_the_images'_correction_in_r²SCAN_eV": 0.37}, {"charge": "+1", "starting_structures": "4, of which 4 gave electrons to the conduction band", "no_form": "r²SCAN found none here, and the hybrids weren't tried."}, {"charge": "0", "starting_structures": "35, of which 9 gave electrons to the conduction band", "trapped_electrons": {"of_the_highest_filled_level": "In with 4 O has 14% (and gains 0.50 e), Zn with 3 O has 11% (and gains 0.29 e), Zn with 3 O has 9% (and gains 0.24 e)", "closest_of_those_metals": "Zn–Zn at 2.66 Å, against 2.98 in the perfect film"}, "film's_change": {"furthest_move": "Zn by 1.11 Å", "move_over_0.5_Å": "1 Zn and 1 O", "bonds_made": "1 Zn–O"}, "atoms_within_3.5_Å_xyz": "Zn 0.40 1.18 -1.01; Zn 1.61 -0.52 0.64; In -1.11 0.22 1.47; O 1.12 -0.20 -2.29; O 1.42 2.29 0.35; O -0.90 -2.13 1.47; O 1.62 -2.21 -0.45; O -2.56 1.31 0.26; Zn 0.67 -2.20 -2.15; O 1.81 -0.32 2.62; Zn 1.73 1.68 2.17; O -0.14 1.62 2.85; O 3.34 0.19 -0.28; Zn 0.69 -3.15 1.07; Zn -2.13 -2.65 -0.03", "trapped_electrons'_Kohn–Sham_level_eV": {"r²SCAN": -0.12, "HSE06": -0.59, "DD-PBE0": -1.23, "HISS": -0.95, "HSE06, relaxed": -0.77}, "formation_energy_eV": {"r²SCAN": 3.52, "HSE06": 3.41, "DD-PBE0": 3.45, "HISS": 4.09, "HSE06, relaxed": 3.4}}], "level_(+2/0)_from_the_conduction_edge_eV": {"r²SCAN": 0.45, "HSE06": 0.28, "DD-PBE0": -0.03, "HISS": 0.06, "HSE06, relaxed": 0.26}, "stable_charge_at_the_conduction_edge,_before_any_hop": {"r²SCAN": "+2", "HSE06": "+2", "DD-PBE0": "0", "HISS": "+2", "HSE06, relaxed": "+2"}, "those_methods_agree_on_it": false, "notes": ["Adding this defect and undoing it lowered the cell by 0.10 eV in r²SCAN, so the search began again from the lower cell, in which the chosen O may have moved, and all values are counted from that.", "At charge 0, in r²SCAN, the highest filled level lies over the conduction edge or within 0.3 eV of it, so in a larger cell the band may take its electrons.", "At charge 0, r²SCAN's search found a way under 0.2 eV high on which it gives electrons to the conduction band."], "note_on_the_runs": "A run of rough relaxations has up to four, with the time of all and the steps of the longest.", "run_times": ["rough r²SCAN relaxations of a search, in our DFT code, 57 runs (152 to 153 atoms): 30 to 644 s each on 8 vCPUs (AMD EPYC).", "relaxations with a learned potential, and not DFT, 4 runs (152 atoms): 3 to 8 s each on one shared H100.", "r²SCAN relaxation and single point, in our DFT code, 3 runs (152 to 153 atoms): 132 to 200 s each on 8 vCPUs (AMD EPYC).", "single points in HSE06, DD-PBE0, HISS, with the search for lower states, in our DFT code, 3 runs (152 to 153 atoms): 554 to 1,042 s each on 16 vCPUs (AMD EPYC, Intel Xeon).", "HSE06 relaxation and single point, in our DFT code, 3 runs (152 to 153 atoms): 354 to 607 s each on 16 vCPUs (AMD EPYC).", "rough r²SCAN relaxations of a search, in our DFT code, 4 runs (152 atoms): 105 to 208 s each on 4 vCPUs (AMD EPYC).", "the molecule O₂ in each method, in our DFT code (2 atoms): 72 s on one H200.", "r²SCAN force constants by finite differences, in our DFT code (153 atoms): 201 s on 8 vCPUs (AMD EPYC).", "single points in r²SCAN, HSE06, DD-PBE0, HISS, with the search for lower states, in our DFT code (153 atoms): 2,246 s on 32 vCPUs (AMD EPYC).", "single points in HSE06, with the search for lower states, in our DFT code (153 atoms): 1,882 s on 32 vCPUs (Intel Xeon).", "r²SCAN relaxation and single point, in our DFT code (153 atoms): 11 s on one H200."]}